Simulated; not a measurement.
{"formula": "KSb5S8", "space_group": "Pc", "property": "relaxed structure and ground state", "method": {"name": "revPBE+D3", "program": "dft", "in_general": "The crystal is relaxed with density functional theory in a plane-wave PAW code, using revPBE+D3, with spin. That is revPBE, a GGA functional, with the D3(BJ) correction for dispersion forces. DFT starts from a learned potential's guess (PET-MAD or PET-OMat) where that lies near the starting structure, and from the starting structure too where the guess goes far. A few collinear magnetic orders are tried wherever a moment survives, and the relaxation keeps the starting symmetry unless such an order lowers it. All this is at 0 K, for perfectly ordered crystals, without zero-point energy, spin–orbit coupling or a Hubbard U."}, "structure": {"cell": {"a": 7.968, "b": 19.098, "c": 11.648, "beta": 130.71}, "sites": [["K", "2a", 0, 0.0506, 0], ["K", "2a", 0.0699, 0.4408, 0.2638], ["Sb", "2a", 0.0503, 0.1356, 0.7314], ["Sb", "2a", 0.2428, 0.2637, 0.2465], ["Sb", "2a", 0.2725, 0.226, 0.5469], ["Sb", "2a", 0.4464, 0.3661, 0.0496], ["Sb", "2a", 0.4799, 0.0496, 0.4681], ["Sb", "2a", 0.4974, 0.455, 0.7179], ["Sb", "2a", 0.6722, 0.1496, 0.2852], ["Sb", "2a", 0.6591, 0.2101, -0.0063], ["Sb", "2a", 0.869, 0.2847, 0.8021], ["Sb", "2a", 0.8919, 0.3524, 0.5257], ["S", "2a", 0.03, 0.1552, 0.2139], ["S", "2a", 0.0555, 0.402, 0.8484], ["S", "2a", 0.0775, 0.1093, 0.5351], ["S", "2a", 0.0806, 0.4622, 0.5409], ["S", "2a", 0.2482, 0.2766, 0.7314], ["S", "2a", 0.2811, 0.2241, 0.0655], ["S", "2a", 0.4208, 0.0841, 0.9555], ["S", "2a", 0.4681, 0.3989, 0.2643], ["S", "2a", 0.5006, 0.3444, 0.5888], ["S", "2a", 0.5089, 0.0331, 0.2733], ["S", "2a", 0.5575, 0.4916, 0.0514], ["S", "2a", 0.6259, 0.1962, 0.4646], ["S", "2a", 0.6508, 0.1636, 0.7939], ["S", "2a", 0.8439, 0.3234, -0.0027], ["S", "2a", 0.8704, 0.0183, 0.6874], ["S", "2a", 0.895, 0.2921, 0.337]], "relaxed_in": "revPBE+D3", "starting_structure": "a calculated one from the Materials Project", "before_relaxation": {"space_group": "Pc", "cell": {"a": 8.375, "b": 19.658, "c": 12.339, "beta": 131.91}, "sites": [["K", "2a", 0, 0.0506, 0], ["K", "2a", 0.0701, 0.4425, 0.2672], ["Sb", "2a", 0.0694, 0.1277, 0.739], ["Sb", "2a", 0.2727, 0.2591, 0.261], ["Sb", "2a", 0.2852, 0.2284, 0.5671], ["Sb", "2a", 0.4382, 0.3729, 0.059], ["Sb", "2a", 0.4984, 0.0451, 0.4709], ["Sb", "2a", 0.4991, 0.4591, 0.72], ["Sb", "2a", 0.6744, 0.1516, 0.2994], ["Sb", "2a", 0.695, 0.2163, 0.0095], ["Sb", "2a", 0.8708, 0.2893, 0.8156], ["Sb", "2a", 0.9265, 0.3507, 0.5367], ["S", "2a", 0.0456, 0.1606, 0.2173], ["S", "2a", 0.0553, 0.4003, 0.8542], ["S", "2a", 0.0817, 0.1117, 0.5479], ["S", "2a", 0.1004, 0.459, 0.5546], ["S", "2a", 0.2536, 0.2793, 0.734], ["S", "2a", 0.3062, 0.2233, 0.0896], ["S", "2a", 0.4256, 0.0807, 0.9591], ["S", "2a", 0.4696, 0.4059, 0.2628], ["S", "2a", 0.5157, 0.341, 0.6089], ["S", "2a", 0.5184, 0.037, 0.2827], ["S", "2a", 0.5389, 0.4934, 0.0532], ["S", "2a", 0.6364, 0.1969, 0.4676], ["S", "2a", 0.6543, 0.1684, 0.8114], ["S", "2a", 0.8676, 0.3228, 0.0107], ["S", "2a", 0.8795, 0.0176, 0.6876], ["S", "2a", 0.9205, 0.2935, 0.3573]]}}, "values": {"volume_Å3_per_atom": 23.99, "density_g_per_cm3": 4.47, "formation_energy_eV_per_atom": -0.481, "band_gap_eV": 1.34, "least_direct_gap_eV": 1.36, "magnetic_order": "none"}, "notes_on_the_results": {"notes": ["Relaxed KSb₅S₈: space group Pc, 56 atoms in the primitive cell, 23.99 Å³ per atom, 4.47 g/cm³", "Neighbours: K1 has 9 S at 3.07 to 3.79 Å and 1 Sb at 3.77 Å [1 more S at 4.34 Å]. K2 has 9 S at 3.18 to 3.54 Å. Sb1 has 5 S (3 at 2.48 to 2.54 and 2 at 2.95 to 3.12 Å) [1 more S at 3.47 Å]. Sb2 has 5 S at 2.44 to 3.07 Å [1 more S at 3.44 Å]. Sb3 has 6 S (5 at 2.48 to 2.74 and 1 at 3.29 Å) [SbS₅ square pyramid; 1 more S at 3.56 Å]. Sb4 has 5 S (3 at 2.47 to 2.55 and 2 at 3.07 to 3.22 Å) [SbS₃ trigonal pyramid; 1 more S at 3.39 Å]. Sb5 has 4 S (3 at 2.45 to 2.58 and 1 at 3.04 Å) [SbS₄, all to one side, with angles of 81 to 165°; 1 more S at 3.44 Å]. Sb6 has 4 S at 2.50 to 2.88 Å [SbS₄, all to one side, with angles of 79 to 158°]. Sb7 has 6 S at 2.51 to 3.21 Å [1 more S at 3.45 Å]. Sb8 has 5 S (3 at 2.45 to 2.60 and 2 at 2.91 to 2.94 Å) [1 more S at 3.49 Å]. Sb9 has 5 S at 2.52 to 2.90 Å. Sb10 has 5 S (4 at 2.50 to 2.84 and 1 at 3.22 Å) [1 more S at 3.45 Å]. S1 has 3 Sb (1 at 2.54, 1 at 2.55 and 1 at 3.29 Å, the nearest two 92° apart) and 1 K at 3.08 Å. S2 has 3 Sb (1 at 2.48, 1 at 2.54 and 1 at 3.22 Å, the nearest two 99° apart) and 1 K at 3.18 Å. S3 and S14 have 3 Sb at 2.48 to 2.79 Å and 1 K at 3.09 to 3.26 Å. S4, S10, S11 and S15 have 2 Sb at 2.45 to 2.55 Å (99 to 115° apart) and 2 K at 3.13 to 3.37 Å. S5 and S12 have 4 Sb at 2.48 to 3.12 Å. S6 has 4 Sb (1 at 2.44 and 3 at 2.81 to 3.07 Å) and 1 K at 3.79 Å. S7 has 4 Sb (2 at 2.54 to 2.58 and 2 at 2.91 to 3.21 Å, the nearest two 119° apart) and 1 K at 3.77 Å. S8 has 4 Sb (1 at 2.47 and 3 at 2.84 to 3.07 Å) and 1 K at 3.27 Å. S9 has 3 Sb (1 at 2.56, 1 at 2.60 and 1 at 2.74 Å) and 1 K at 3.54 Å. S13 has 3 Sb (1 at 2.45, 1 at 2.73 and 1 at 2.86 Å) and 1 K at 3.07 Å. S16 has 6 Sb (2 at 2.50 to 2.65 and 4 at 3.09 to 3.59 Å, the nearest two 94° apart) and 1 K at 3.51 Å. The shortest Sb–Sb distance is 3.43 Å and K–Sb 3.71 Å.", "DFT ends in this structure both from the starting structure and from a learned potential's guess.", "Formation energy: −0.481 eV per atom, from bcc K (space group Im-3m), rhombohedral Sb (space group R-3m) and orthorhombic S₈ (space group Fddd).", "Magnetism: no moments survive from a start with parallel spins.", "Band gap (revPBE+D3): 1.34 eV, indirect, from a point near k = (0.29, 0.02, 0.1) to a point near k = (0.17, 0.02, 0.13). At their nearest, the two edges' k-points lie 0.10 Å⁻¹ apart. The least direct gap is 1.36 eV, at a point near k = (0.23, 0.07, 0.12). Here k is in the reciprocal axes of the conventional cell."]}, "run_times": {"this_calculation": ["The learned potential PET-MAD, first guess at the structure, which DFT may not use (56 atoms): 15 s on 4 vCPUs (Intel Xeon).", "revPBE+D3 single point, 3 runs (56 atoms): from 34 s (8 k-points, spin-polarised) to 81 s (30 k-points) on 16 vCPUs, summing to 2.6 min.", "revPBE+D3 relaxation, 2 runs (56 atoms): 64 s (6 k-points, 8 steps) and 79 s (8 k-points, 9 steps) on 16 vCPUs (AMD EPYC).", "revPBE+D3 single point with band energies, 3 runs (56 atoms, 8 k-points): from 59 s (bands at 32 k-points) to 2.2 min (bands at 61 k-points) on 16 vCPUs (AMD EPYC), summing to 4.7 min.", "s-dftd3, D3 dispersion energies at several volumes (56 atoms): 2 s on 4 vCPUs (AMD EPYC).", "Together these used 2.6 vCPU-hours."]}}